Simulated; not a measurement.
{"material": "amorphous SiO₂/largely crystalline HfO₂ with an oxide layer of 75% Sn and 25% Ti", "family": "dipole layers between amorphous silica and largely crystalline hafnia", "design": {"dopant": "Ti", "codopant": "Sn", "share": 75}, "added_cations_1e14_per_cm2": {"Sn": 5.44, "Ti": 1.81}, "method": "Learned potentials made this structure. NEP89 quenched the two films, and PET-MAD relaxed them, and then, with every mass set to 25 u, melted the middle of the stack at 5000 K, held it at 3200 K for 4.5 ps, cooled it to 1400 K in 9 ps and then to 100 K, and relaxed it. r²SCAN at 500 eV (PAW, Γ point, dipole correction) then relaxed it for up to 12 steps, towards 0.12 eV/Å. Atoms tagged 0 stayed where the potentials put them, and those tagged 2 moved as one body. The undoped stacks' and crystalline oxides' values were calculated beforehand in the DFT code, with the same PAW files. A threshold shift is the vacuum step of a blank, which is the same stack with a layer of HfO₂, less this stack's.", "check_against_measurements": "This method missed its check: for six elements, differences between mean shifts were 0.32 V off, where 0.25 was allowed and predicting no change gives 0.44. That supports a large change's direction, and not its size. The other quantities are unchecked. No measured shift was compared for Sn. Measured with Ti alone, in other stacks: about +0.25 V for 1 nm of its oxide (Maeng et al., Applied Physics Letters 96, 082905, 2010).", "limits": "There is no silicon channel, gate metal or fixed charge, and the layer was put at the interface by hand. The potentials have no explicit long-range electrostatics. PET-MAD's energies favour large dipoles more than r²SCAN's do, so it probably exaggerates differences between layers. The slab's free faces can set its gap. The melt's height is fixed by an assumed volume for each oxide, which the added thickness mostly repeats.", "note": "This is one small glass. Its step scatters from glass to glass by 0.6 to 1.2 V, depending on the layer, so only the mean of many is a prediction. A state's shares are as the DFT code divides it among the atoms, and another division would give other shares.", "zero_of_the_shifts": "The blank only adds HfO₂ to HfO₂, which should shift nothing, yet its vacuum step lies 0.26 ± 0.05 V from that of the stack with no layer, for an unknown cause. So the zero of these shifts is unsure by about that much, and those from the blank were mostly more negative than the measured ones. This layer's mean shift is negative from the blank and positive from the stack with no layer, so the calculation doesn't show which way it moves a threshold.", "threshold_shift_of_all_cells_V": {"mean": -0.177, "standard_error": 0.064, "cells": 120, "mean_from_the_stack_with_no_layer": 0.059}, "r2SCAN": {"vacuum_step_hafnia_less_silica_eV": -2.152, "slab_gap_eV": 3.026, "highest_filled_state_shares": {"O": 0.96, "Si": 0.01, "Hf": 0.02, "Sn": 0.01, "Ti": 0.0}, "lowest_empty_state_shares": {"O": 0.53, "Si": 0.02, "Hf": 0.02, "Sn": 0.39, "Ti": 0.04}, "threshold_shift_V": 0.863, "largest_force_left_eV_per_angstrom": 0.091, "dopants": {"Sn": {"effective_coordination_number": 4.88, "oxygen_bond_angstrom": 2.024, "share_of_its_oxygens_on_Si": 0.28, "share_of_its_oxygens_on_Hf": 0.6}, "Ti": {"effective_coordination_number": 4.46, "oxygen_bond_angstrom": 1.881, "share_of_its_oxygens_on_Si": 0.4, "share_of_its_oxygens_on_Hf": 0.3}}, "Si_O_Si_bridges": 42, "oxygens_on_one_Si": 12, "O_O_bonds": 0}, "structure_from_the_learned_potentials": {"cell_angstrom": [10.5, 10.5, 29.0], "elements": "O O O Si O Si Si Si Si O O O Si O O Si O O Si O Si O O Si O Si O Si O Si O O O O O Si O O Si O Si O O O O O O Si O O O O O O O Si O Si Si Si Si O Si O O O O O Si O O O O Hf O Hf Hf O O O O O O O O O Hf Hf O O O Hf O Hf O O O O Hf O Hf O O O Hf O Hf Hf O O O O Hf Hf Hf O Hf Hf O Hf O O O Hf Hf Hf O O O Hf O Hf O O O O O O O O Hf O O O O O O O O Sn Sn Sn O O O O O Sn O Ti Sn Sn O Ti O O O O", "tags": "101001111001011111000011000010001111110101010010000100011110101101010100221221221222211121211122222122112111212212211112111122121221112121111222111111111111111111111111", "positions_angstrom": [[2.917, 5.386, 10.111], [8.64, 5.703, 7.457], [2.061, 9.741, 9.075], [5.654, 4.928, 6.647], [6.681, 10.021, 8.756], [5.407, 0.428, 8.612], [3.215, 5.58, 11.713], [4.521, 8.331, 11.51], [1.651, 4.818, 9.219], [6.353, 4.644, 8.093], [8.553, 8.902, 7.339], [9.707, 1.898, 10.931], [1.719, 0.686, 8.438], [7.442, 0.722, 11.394], [6.892, 5.92, 11.26], [9.01, 0.436, 11.042], [4.362, 9.848, 7.981], [8.547, 4.452, 12.576], [2.967, 1.622, 5.869], [2.766, 3.223, 5.558], [8.082, 9.222, 8.836], [2.188, 3.916, 7.927], [7.903, 7.921, 9.816], [0.743, 2.409, 10.854], [8.873, 7.211, 5.31], [7.969, 4.474, 8.304], [9.904, 9.843, 5.298], [2.728, 4.519, 6.511], [1.447, 2.065, 12.281], [0.227, 0.651, 5.839], [0.451, 7.987, 6.679], [4.494, 1.259, 5.375], [6.585, 3.218, 11.154], [9.123, 10.215, 9.585], [8.434, 4.442, 9.827], [3.33, 8.822, 8.695], [1.528, 1.62, 9.695], [8.632, 7.544, 12.444], [8.563, 2.838, 5.916], [9.116, 10.015, 17.998], [8.208, 5.837, 5.886], [5.172, 1.143, 10.061], [2.876, 1.287, 7.463], [5.234, 1.544, 12.637], [8.455, 3.114, 7.53], [5.592, 3.574, 5.782], [3.752, 7.06, 12.129], [9.53, 8.482, 6.125], [0.432, 0.506, 7.454], [6.58, 5.996, 5.839], [1.726, 0.815, 5.176], [4.154, 8.268, 9.949], [4.114, 5.325, 6.773], [0.811, 6.047, 8.465], [7.326, 1.817, 5.5], [4.642, 6.516, 16.631], [0.639, 10.288, 14.313], [4.552, 0.212, 13.322], [7.456, 7.456, 11.325], [1.43, 6.865, 7.213], [6.135, 1.671, 11.279], [1.761, 5.754, 6.062], [7.622, 4.464, 11.237], [0.76, 3.934, 10.246], [8.563, 4.352, 5.23], [3.982, 9.695, 12.188], [5.712, 1.647, 7.614], [6.126, 8.302, 11.747], [5.797, 2.002, 6.043], [9.715, 10.011, 12.135], [2.737, 7.598, 7.844], [9.898, 2.016, 5.535], [8.06, 3.092, 22.01], [9.534, 10.091, 23.395], [1.267, 8.464, 20.003], [9.536, 3.091, 23.395], [1.696, 8.34, 22.291], [8.964, 7.034, 17.913], [0.33, 4.839, 23.762], [2.81, 6.59, 22.007], [0.344, 6.795, 14.328], [5.53, 6.592, 21.813], [8.388, 1.342, 23.823], [3.137, 4.841, 23.821], [8.058, 6.594, 22.011], [3.949, 5.052, 19.587], [5.102, 3.271, 19.598], [10.361, 6.781, 16.422], [0.329, 8.341, 23.765], [1.409, 4.686, 20.142], [5.529, 10.091, 21.814], [4.995, 9.967, 19.712], [5.853, 6.601, 17.745], [10.107, 6.71, 19.783], [0.283, 3.09, 21.807], [5.578, 1.34, 23.77], [2.812, 3.091, 22.006], [8.389, 8.343, 23.823], [4.283, 3.09, 23.397], [1.43, 1.325, 20.196], [6.947, 1.342, 22.299], [3.136, 1.342, 23.82], [3.583, 3.117, 18.109], [1.291, 1.568, 16.054], [6.948, 4.842, 22.297], [1.188, 4.993, 16.247], [5.349, 6.485, 19.714], [10.365, 10.185, 19.744], [0.28, 10.09, 21.808], [4.602, 7.832, 15.701], [0.281, 6.591, 21.808], [8.39, 4.844, 23.822], [7.733, 8.577, 18.392], [6.945, 8.342, 22.3], [1.699, 4.839, 22.291], [1.008, 0.052, 18.113], [2.33, 4.814, 18.321], [2.544, 1.411, 18.509], [9.191, 1.426, 19.846], [4.28, 10.09, 23.398], [6.538, 8.214, 20.076], [3.553, 10.116, 18.174], [9.174, 8.504, 20.051], [10.238, 3.32, 19.765], [1.698, 1.341, 22.291], [9.534, 6.591, 23.394], [6.712, 10.478, 18.909], [5.578, 4.84, 23.767], [9.271, 4.978, 20.109], [4.281, 6.59, 23.397], [5.533, 3.09, 21.813], [8.063, 1.485, 18.096], [0.887, 6.399, 18.28], [6.449, 2.584, 18.424], [3.136, 8.341, 23.819], [4.003, 8.131, 19.675], [0.329, 1.342, 23.762], [5.685, 9.929, 14.173], [2.736, 3.412, 14.414], [6.439, 4.837, 20.208], [10.345, 3.109, 16.391], [2.808, 10.091, 22.007], [8.058, 10.092, 22.01], [5.577, 8.341, 23.772], [9.41, 8.61, 15.463], [9.209, 5.0, 15.694], [3.264, 6.61, 17.545], [6.901, 9.004, 16.632], [9.076, 3.262, 18.023], [4.597, 3.982, 14.18], [0.043, 10.247, 16.278], [1.208, 4.88, 14.175], [0.197, 3.169, 14.345], [4.244, 1.365, 19.918], [6.482, 3.654, 14.459], [4.484, 5.165, 15.793], [1.058, 3.105, 18.154], [9.987, 8.628, 13.523], [3.309, 0.804, 14.168], [6.213, 8.448, 15.118], [7.821, 5.104, 14.304], [2.426, 8.37, 18.31], [1.772, 5.398, 12.407], [1.657, 1.604, 14.091], [9.165, 1.384, 16.307], [1.15, 8.437, 16.731], [4.328, 4.573, 12.326], [6.951, 6.839, 14.582]]}, "structure_after_r2SCAN": {"cell_angstrom": [10.5, 10.5, 29.0], "elements": "O O O Si O Si Si Si Si O O O Si O O Si O O Si O Si O O Si O Si O Si O Si O O O O O Si O O Si O Si O O O O O O Si O O O O O O O Si O Si Si Si Si O Si O O O O O Si O O O O Hf O Hf Hf O O O O O O O O O Hf Hf O O O Hf O Hf O O O O Hf O Hf O O O Hf O Hf Hf O O O O Hf Hf Hf O Hf Hf O Hf O O O Hf Hf Hf O O O Hf O Hf O O O O O O O O Hf O O O O O O O O Sn Sn Sn O O O O O Sn O Ti Sn Sn O Ti O O O O", "tags": "101001111001011111000011000010001111110101010010000100011110101101010100221221221222211121211122222122112111212212211112111122121221112121111222111111111111111111111111", "positions_angstrom": [[2.842, 5.354, 10.16], [8.64, 5.703, 7.457], [2.138, 9.764, 9.063], [5.654, 4.928, 6.647], [6.681, 10.021, 8.756], [5.375, 0.364, 8.509], [3.062, 5.65, 11.751], [4.381, 8.405, 11.429], [1.621, 4.808, 9.204], [6.353, 4.644, 8.093], [8.553, 8.902, 7.339], [9.543, 1.958, 10.852], [1.719, 0.686, 8.438], [7.19, 0.934, 11.211], [6.574, 5.98, 11.063], [8.748, 0.558, 10.973], [4.392, 9.781, 7.79], [7.956, 4.336, 12.519], [2.967, 1.622, 5.869], [2.766, 3.223, 5.558], [8.082, 9.222, 8.836], [2.188, 3.916, 7.927], [7.814, 7.924, 9.778], [0.585, 2.424, 10.782], [8.873, 7.211, 5.31], [7.969, 4.474, 8.304], [9.904, 9.843, 5.298], [2.728, 4.519, 6.511], [1.199, 2.115, 12.257], [0.227, 0.651, 5.839], [0.451, 7.987, 6.679], [4.494, 1.259, 5.375], [6.13, 3.313, 10.835], [9.069, 10.244, 9.598], [8.299, 4.44, 9.864], [3.37, 8.834, 8.606], [1.438, 1.587, 9.71], [8.409, 7.43, 12.345], [8.563, 2.838, 5.916], [8.209, 10.098, 17.768], [8.208, 5.837, 5.886], [4.91, 1.032, 9.919], [2.876, 1.287, 7.463], [4.887, 1.642, 12.428], [8.455, 3.114, 7.53], [5.592, 3.574, 5.782], [3.592, 7.153, 12.052], [9.53, 8.482, 6.125], [0.432, 0.506, 7.454], [6.58, 5.996, 5.839], [1.726, 0.815, 5.176], [4.222, 8.292, 9.846], [4.114, 5.325, 6.773], [0.811, 6.047, 8.465], [7.326, 1.817, 5.5], [3.996, 6.761, 16.483], [0.246, 10.384, 14.23], [4.191, 0.343, 13.136], [7.236, 7.464, 11.23], [1.43, 6.865, 7.213], [5.801, 1.748, 11.083], [1.761, 5.754, 6.062], [7.22, 4.487, 11.081], [0.665, 3.938, 10.185], [8.563, 4.352, 5.23], [3.713, 9.754, 12.025], [5.712, 1.647, 7.614], [5.981, 8.389, 11.751], [5.797, 2.002, 6.043], [9.201, 10.108, 12.172], [2.737, 7.598, 7.844], [9.898, 2.016, 5.535], [7.024, 3.256, 21.778], [8.498, 10.255, 23.163], [0.322, 8.627, 19.809], [8.5, 3.255, 23.163], [0.661, 8.505, 22.06], [8.241, 7.164, 17.632], [-0.706, 5.003, 23.53], [1.774, 6.755, 21.775], [-0.05, 6.875, 14.187], [4.495, 6.757, 21.581], [7.353, 1.506, 23.591], [2.102, 5.005, 23.589], [7.022, 6.758, 21.779], [3.006, 5.181, 19.456], [4.208, 3.398, 19.37], [9.693, 6.892, 16.208], [-0.707, 8.506, 23.533], [0.391, 4.902, 19.912], [4.494, 10.255, 21.582], [4.095, 10.118, 19.454], [5.169, 6.998, 17.645], [9.244, 6.797, 19.519], [-0.752, 3.254, 21.575], [4.542, 1.505, 23.538], [1.776, 3.255, 21.774], [7.354, 8.507, 23.592], [3.248, 3.254, 23.165], [0.456, 1.499, 19.949], [5.911, 1.506, 22.067], [2.101, 1.506, 23.588], [2.724, 3.265, 17.887], [0.764, 1.697, 16.027], [5.913, 5.006, 22.065], [0.607, 5.137, 16.115], [4.359, 6.665, 19.523], [9.396, 10.289, 19.51], [-0.755, 10.254, 21.576], [4.013, 7.95, 15.411], [-0.754, 6.756, 21.576], [7.354, 5.008, 23.59], [6.826, 8.595, 18.171], [5.909, 8.507, 22.068], [0.663, 5.004, 22.06], [0.086, 0.166, 17.924], [1.492, 4.957, 18.135], [1.626, 1.549, 18.236], [8.211, 1.533, 19.574], [3.245, 10.255, 23.166], [5.581, 8.391, 19.905], [2.632, 10.227, 17.962], [8.23, 8.568, 19.809], [9.273, 3.435, 19.5], [0.662, 1.506, 22.059], [8.498, 6.756, 23.162], [5.751, 10.487, 18.456], [4.543, 5.005, 23.535], [8.305, 5.107, 19.755], [3.246, 6.754, 23.165], [4.497, 3.254, 21.581], [7.198, 1.532, 17.786], [0.181, 6.631, 18.079], [5.623, 2.642, 18.316], [2.1, 8.505, 23.587], [3.041, 8.313, 19.581], [-0.707, 1.506, 23.53], [5.306, 10.111, 14.032], [2.28, 3.472, 14.463], [5.476, 5.016, 19.977], [9.654, 3.166, 16.164], [1.773, 10.256, 21.776], [7.022, 10.256, 21.779], [4.541, 8.505, 23.54], [8.835, 8.674, 15.183], [8.655, 5.072, 15.505], [2.628, 6.811, 17.417], [6.392, 8.978, 16.255], [8.228, 3.294, 17.683], [4.137, 4.016, 14.322], [-0.671, 10.323, 16.062], [0.804, 4.952, 14.083], [-0.238, 3.255, 14.178], [3.348, 1.5, 19.672], [5.994, 3.614, 14.668], [3.965, 5.308, 15.822], [0.194, 3.287, 17.977], [9.652, 8.635, 13.355], [2.949, 0.904, 14.02], [5.667, 8.478, 14.782], [7.224, 5.089, 14.164], [1.556, 8.477, 18.17], [1.599, 5.522, 12.429], [1.263, 1.648, 14.047], [8.534, 1.432, 16.015], [0.454, 8.574, 16.518], [4.138, 4.684, 12.487], [6.346, 6.804, 14.31]]}, "run_times": ["melt and quench of 2 cells with the learned potential PET-MAD, 64 runs (168 atoms): 2,033 to 5,583 s each on 4 vCPUs (AMD EPYC, Intel Xeon).", "r²SCAN relaxation, 127 runs (168 atoms): 109 to 1,089 s each on 16 vCPUs (AMD EPYC, Intel Xeon).", "HSE06 single point, 3 runs (168 atoms): 490 to 1,494 s each on 16 vCPUs (AMD EPYC, Intel Xeon)."]}